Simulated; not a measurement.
{"formula": "Ba3WO6", "space_group": "Fm-3m", "property": "phonon spectrum", "method": {"name": "harmonic phonons by finite displacements in r²SCAN", "program": "Our DFT code for the forces and phonopy 4.13 for the interpolation, with our own scripts for the force constants and sums", "known_error": "In our tests of r²SCAN, 11 of 136 crystals with a measured structure had an imaginary mode, and in 7 crystals whose lowest mode was at 20i to 73i cm⁻¹, VASP's lay within 9 cm⁻¹ of it."}, "notes": ["The force constants are from frozen waves at 6 distinct wavevectors, on a superlattice that is at least 17 Å across.", "The LO–TO splitting is from Born charges and ε∞ found by perturbation theory in our DFT code with r²SCAN.", "The zone's boundary is listed only where a wave doubles the cell.", "The dispersion's lines are in the reciprocal axes of the conventional cell, and run from Γ up to the wave that doubles the primitive cell. A point with * is interpolated, which is least sure for the lowest branches, and can make a real mode imaginary. At ζ = 0 the longitudinal modes have their shift for that direction.", "A negative frequency is an imaginary one.", "The values leave out spin–orbit coupling.", "The remaining notes are on the crystal's structure and ground state.", "A real form can lie above another if it is made at high pressure or temperature. DFT can also misrank two forms, as r²SCAN puts rutile above anatase, and hcp Co above bcc.", "In a wide-gap oxide of Ti, V, Nb, Ta, Mo or W, the gap in r²SCAN is typically 0 to 15% below the measured edge of absorption, by our tests."], "caution": "Some of these results are doubtful; see the notes after them.", "structure": {"cell": {"a": 8.852}, "sites": [["Ba", "4a", 0, 0, 0], ["Ba", "8c", 0.25, 0.25, 0.25], ["W", "4b", 0.5, 0.5, 0.5], ["O", "24e", 0.2831, 0, 0]], "relaxed_in": "r²SCAN", "starting_structure": "a calculated one from the Materials Project"}, "values": {"has_imaginary_modes": true, "most_imaginary_frequency_cm-1": -173, "most_imaginary_at": "Γ", "highest_frequency_cm-1": 850, "optical_frequencies_at_gamma_cm-1": [-173, -173, -173, -68, -68, -68, -63, -63, -63, 49, 49, 49, 136, 136, 136, 243, 243, 243, 373, 373, 373, 569, 569, 569, 601, 601, 850], "frequencies_at_zone_boundary_cm-1": {"X": [-161, -107, -107, -90, -90, -10, -10, 28, 46, 46, 70, 85, 87, 87, 103, 144, 144, 158, 272, 272, 342, 351, 351, 396, 564, 564, 578, 603, 716, 841], "L": [-156, -143, -143, -82, -61, -61, 25, 35, 35, 46, 46, 62, 125, 125, 126, 144, 144, 158, 252, 252, 338, 359, 359, 387, 583, 583, 594, 594, 745, 838]}, "dispersion_cm-1": {"(ζ, 0, 0)": {"ζ = 0": [-173, -173, -173, -68, -68, -63, -63, -63, 0, 0, 0, 49, 49, 49, 88, 136, 136, 183, 243, 243, 327, 373, 373, 373, 569, 569, 601, 601, 723, 850], "ζ = 1/2": [-167, -149, -149, -74, -74, -41, -41, 18, 18, 40, 42, 81, 83, 83, 122, 141, 141, 145, 257, 257, 334, 362, 362, 385, 567, 567, 593, 602, 726, 844], "ζ = 1": [-161, -107, -107, -90, -90, -10, -10, 28, 46, 46, 70, 85, 87, 87, 103, 144, 144, 158, 272, 272, 342, 351, 351, 396, 564, 564, 578, 603, 716, 841]}, "(ζ, ζ, 0)": {"ζ = 0": [-173, -173, -173, -68, -68, -63, -63, -63, 0, 0, 0, 49, 49, 49, 88, 136, 136, 183, 243, 243, 327, 373, 373, 373, 569, 569, 601, 601, 723, 850], "ζ = 1/2": [-151, -148, -140, -73, -48, -44, -43, -29, 29, 30, 68, 89, 98, 114, 126, 143, 147, 157, 248, 274, 317, 361, 375, 380, 569, 583, 594, 597, 735, 840], "ζ = 1": [-161, -107, -107, -90, -90, -10, -10, 28, 46, 46, 70, 85, 87, 87, 103, 144, 144, 158, 272, 272, 342, 351, 351, 396, 564, 564, 578, 603, 716, 841]}, "(ζ, ζ, ζ)": {"ζ = 0": [-173, -173, -173, -68, -68, -63, -63, -63, 0, 0, 0, 49, 49, 49, 88, 136, 136, 183, 243, 243, 327, 373, 373, 373, 569, 569, 601, 601, 723, 850], "ζ = 1/4*": [-165, -159, -159, -72, -59, -59, -27, -27, 17, 35, 35, 69, 89, 89, 92, 143, 143, 175, 245, 245, 333, 367, 367, 380, 574, 574, 598, 598, 729, 845], "ζ = 1/2": [-156, -143, -143, -82, -61, -61, 25, 35, 35, 46, 46, 62, 125, 125, 126, 144, 144, 158, 252, 252, 338, 359, 359, 387, 583, 583, 594, 594, 745, 838]}}, "density_of_states": {"bin_width_cm-1": 50, "percent_of_modes": [8, 11, 12, 4, 1, 6, 3, 10, 0, 0, 0, 12, 1, 0, 3, 0, 3], "percent_imaginary": 24.3}, "mean_frequency_cm-1": null, "zero_point_energy_meV_per_atom": null, "vibrational_entropy_J_per_K_mol_atoms": null, "isochoric_heat_capacity_J_per_K_mol_atoms": null}, "ground_state": {"method": "r²SCAN", "program": "our DFT code", "energy_above_hull_meV_per_atom": 106, "magnetic_order": "none"}, "notes_on_the_results": {"notes": ["There are imaginary modes at 6 of the 6 wavevectors that were calculated. The lowest calculated mode is 173i cm⁻¹ at Γ. It has 100% of its kinetic energy on O. O moves furthest. So the crystal would distort at 0 K, unless zero-point motion prevents it. Heat can make such a structure stable, which harmonic phonons can't show.", "The optical frequencies at Γ are without the shift of the longitudinal modes, which takes none above the highest.", "The sums over the modes don't count as values, since they need every mode to be real. With every imaginary mode, which is 24.3% of all, taken as a real one of the same size, the sums over the zone give a mean frequency of 251 cm⁻¹, a zero-point energy of 46.6 meV per atom, and at 298 K an entropy of 34.3 and a heat capacity of 21.1 J/(K·mol of atoms). The lowest gap in the spectrum runs from 126 to 136 cm⁻¹.", "The remaining notes are on the crystal's structure and ground state.", "The crystal lies 106 meV per atom above another structure of this formula, one built by analogy with a form of Sr₃WO₆, in space group P1."]}, "run_times": {"this_property": ["Our DFT code, r²SCAN single point, 5 runs (10 atoms, 128 k-points): 8 to 25 s each on 4 vCPUs (AMD EPYC), summing to 93 s.", "Our DFT code, r²SCAN single point, 20 runs: from 12 s (20 atoms, 64 k-points) to 31 s (40 atoms, 32 k-points) on 16 vCPUs, summing to 6.8 min.", "Our DFT code, r²SCAN DFPT permittivity and Born charges with their ground state (10 atoms, 4×4×4 k-mesh, further k-points of its own for the field's response): 19 s on 4 vCPUs (AMD EPYC).", "phonopy, phonon spectrum and thermal properties from given force constants (10 atoms): 3 s on 4 vCPUs (AMD EPYC).", "phonopy, phonon density of states from given force constants (10 atoms): 3 s on 4 vCPUs (AMD EPYC).", "phonopy, phonon dispersion from given force constants (10 atoms): 2 s on 4 vCPUs (AMD EPYC).", "Together these used 2.0 vCPU-hours."]}}